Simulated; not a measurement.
{"formula": "GaAs", "space_group": "F-43m", "property": "point defect", "of": {"defect": "B on Ga's site"}, "method": {"name": "HSE06 supercell at one k-point, with the atoms relaxed from where r²SCAN left them after a search in PBEsol, and corrected for its size, with r²SCAN's changes of energy in a larger supercell of 128 atoms", "program": "VASP 6.6.1, with our DFT code for the band gap and the permittivities, and pydefect 0.10.1 for the correction", "known_error": "This sort of defect wasn't checked systematically, but donors' levels deeper than 0.1 eV were 0.3 eV from measured ones on average, and anion vacancies' 0.5 eV; those tests had no larger supercell and no relaxation in the hybrid. This method failed a later check on impurities of many sorts, though it would have passed without the cases in Ge. It missed 11 of 52 measured levels, and we allowed at most a fifth. With each missed one put at a band edge, it was off by 17% of the gap on average, and a guess of mid-gap by 24%. That leaves out 54 more, which it hadn't settled or hadn't been run for. Of the 33 in hosts other than Ge it missed 2, and was off by 9%, against that guess's 24%."}, "notes": ["An electron that might trap itself beside it wasn't sought. Only the nearest neighbours are listed, so longer bonds may be left out."], "values": {"host_band_gap_eV": 1.35, "stable_charges": [0], "transition_levels": []}, "structure": {"cell": {"a": 5.666}, "sites": [["Ga", "4a", 0, 0, 0], ["As", "4c", 0.25, 0.25, 0.25]], "relaxed_in": "r²SCAN", "starting_structure": "a measured one from the Crystallography Open Database"}, "ground_state": {"method": "r²SCAN", "program": "our DFT code", "energy_above_hull_meV_per_atom": 0, "magnetic_order": "none"}, "notes_on_the_results": {"notes": ["Charges from +2 to −4 were calculated, in a supercell of 54 atoms whose images lie 12.0 Å apart. There, at one mean-value k-point, away from Γ, VASP relaxed 24 defect structures with PBEsol, and then, with r²SCAN, the best at each charge that the defect held. A relaxation stops, often at its first step in the second functional, once it is predicted to gain under 4 meV more in the first or 8 meV in the second, and that gain is counted. One that runs out of steps may have up to 50 meV left. The size correction (after Kumagai and Oba) uses a static permittivity of 13.6.", "VASP then relaxed the perfect cell and five of the defect's structures in HSE06, on the same lattice. The perfect cell's atoms hardly moved. The valence-band top is the perfect cell's highest level, moved by r²SCAN's step from its k-point to the true top, and the gap of 1.4 eV is HSE06's by our DFT code.", "With r²SCAN, VASP also relaxed the states that are stable or nearly so in a larger supercell, of 128 atoms whose images lie 16.0 Å apart, and corrected them likewise. That changed their energies by −0.11 eV at 0. HSE06 wasn't run in that cell, and its energies at those charges are given the same changes.", "The defect is neutral at every Fermi level, with no level found in the gap. No positive state was found to be stable in the gap. No negative state was found to be stable in the gap.", "Counting from the valence-band top, the study from r²SCAN's energies, in the same gap, has no level in the gap.", "At a charge of 0, it has 4 As at 2.18 Å, where Ga had 4 As at 2.45 Å.", "The defect's own relaxation in HSE06 gained 0.00 eV at 0, 0.00 eV at −1, 0.01 eV at −2, 0.01 eV at −3 and 0.02 eV at −4.", "The functionals r²SCAN, HSE06 and DD-RSH-CAM agree that this defect stays neutral, with no donor or acceptor level. These results aren't independent: each hybrid starts from r²SCAN's structures and spins and tries no other charge, and r²SCAN takes HSE06's band edges.", "Across a series of dopants on Ga's site in this crystal, r²SCAN, HSE06 and DD-RSH-CAM mostly agree on the trend of the levels that all three give as values. Among 19 dopants, 142 pairs of those levels have the same charges and lie at least 5% of the gap apart in some functional, and all three put 128 of these pairs in the same order. That leaves out any level that one of them doesn't settle, on which they may agree less. On whether a dopant can turn positive, negative, both or neither anywhere in the gap, they agree for 26 of the 29 whose stable charges all three give.", "The remaining notes are on the crystal's structure and ground state.", "At its size, the gap in r²SCAN is typically 20 to 40% too narrow, by our tests, and can be under half the real one."]}, "run_times": {"this_property": ["Our DFT code, r²SCAN single point (2 atoms, 6×6×6 k-mesh): 3 s on 4 vCPUs (AMD EPYC).", "Our DFT code, HSE06 single point with band energies (2 atoms, 7×7×7 k-mesh, bands at 1 k-point): 8 s on 16 vCPUs (AMD EPYC).", "Our DFT code, r²SCAN single point with band energies (2 atoms, 7×7×7 k-mesh, bands at 4 k-points): 4 s on 4 vCPUs (AMD EPYC).", "Our DFT code, r²SCAN DFPT Γ-point phonons, permittivity and Born charges with their ground state (2 atoms, 8×8×8 k-mesh, further k-points of its own for the field's response): 16 s on 4 vCPUs (Intel Xeon).", "pydefect, finite-size charge corrections, 29 runs: 2 to 3 s each on 4 vCPUs, summing to 60 s.", "Its runs, timed or not, include those on the perfect crystal, and the semilocal search for the defect's structures."]}}